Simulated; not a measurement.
{"title": "Selective deposition: a molecule's loss from a full layer of iPrOH [isopropanol] on amorphous HfO₂ with 6.7 OH per nm², by H₂O [water]", "notation": "A star marks what is bound to the surface. Where an atom or a bond is called the face's, it may be the layer's.", "scope": "Only a few sorts of loss were searched, and “the by-product” is whatever leaves the layer. No other isomer of what leaves was searched.", "series": [{"series": "Selective deposition: a molecule's loss from a layer of iPrOH [isopropanol] on each surface, by H₂O [water]", "what_changes": "the surface"}, {"series": "Selective deposition: a molecule's loss from a layer of each inhibitor on amorphous HfO₂ with 6.7 OH per nm², by H₂O [water]", "what_changes": "the inhibitor"}, {"series": "Selective deposition: a molecule's loss from a layer of iPrOH [isopropanol] on amorphous HfO₂ with 6.7 OH per nm², by each co-reactant", "what_changes": "the co-reactant"}], "method": {"slab": "The slab was cut from a glass that the learned potential PET-MAD-S 1.6 quenched from the melt, and that r²SCAN+rVV10 relaxed to zero stress. Its lower part is held, and carries three split water molecules. That potential placed the water, and annealed the slab, and r²SCAN+rVV10 then chose among several forms. It carries a layer of C₃H₇O from iPrOH, held by O–Hf bonds, in place of some of the face's OH (iPrOH + OH* → C₃H₇O* + H₂O), with 6 in the cell, or 5.0 per nm². Learned potentials proposed that packing, and it's full by our own criterion. For each sort of loss up to three molecules were tried, from the half that the potential finds better held (or the nearest pairs, for a disulfide), and the easiest is given. A weaker one may go sooner, and the last ones later. For this record DFT relaxed all but the 49 held atoms of the slab's 159 (Hf₂₈C₁₈H₅₀O₆₃), in a periodic cell of 11.05 by 10.82 Å at 92° (1.19 nm²) that is 32.5 Å high.", "dft": "Plane-wave PAW DFT, with a cutoff of 540 eV (around which the plane waves fade out), the Γ point alone, Gaussian smearing of 0.01 eV and a dipole correction. Each gas is one molecule in a box, at the same cutoff. Structures were converged on r²SCAN+rVV10's own forces, to 0.03 eV/Å unless a doubt says otherwise, by our optimiser, in which a learned potential only chooses the next point. Each energy is then a single point with a search for lower electronic states, magnetic ones included. The values in HSE06-D3(BJ), optB88-vdW, rev-vdW-DF2 and ωB97M-V are such single points on r²SCAN+rVV10's structures, and not those methods' own minima or saddles.", "search_for_poses": "The bound state is the lowest unreacted one that the searches for reactions met, so only places near the reacting sites were tried.", "search_for_reactions": "The sorts of reaction were chosen by rule, from the molecule's groups and the face's sites. Each was searched with the potential PET-MAD (PET-MAD-S 1.6, learned from r²SCAN without spin), with D3(BJ) added, from many docked starts at a few sites of each kind, by climbing from half-made bonds and by driving them. DFT followed the likeliest paths of the likeliest sorts, going by their tops and by how firmly their products are held. A product is its own path's, and a lower one may lie at another site. A saddle has a negative curvature in DFT, and was followed down on both sides. No barrier was searched for between the gas, the bound state and a path's own start. A lower path, or another reaction altogether, may exist.", "warnings": "The optimiser's points go through the program's interface for dynamics, which can warn of a trajectory's energy whenever the search jumps to an unrelated structure. A real change of electronic state at a given structure shows against its single point, and is then listed as a doubt.", "states": "All of these are r²SCAN+rVV10's, unless a key names another method. An atom's number is its place in the cell, and a bonded neighbour is any atom within about 1.3 times the sum of the covalent radii, which at a saddle can be a mere contact. Energies count from the surface before the step, with any arriving gas far away. An imaginary wavenumber is from DFT's curvature along a direction that the optimiser's model gave, so its size is a lower limit. A slab's gap and edges are those of the whole thin slab at its k-points, surface states and underside included, so they aren't the material's own. Where a molecule has no bound empty level, its LUMO is a state of its box. The dipole is the whole cell's, and is positive where its positive end is on top. Positions are those of the molecule and the atoms that hold it, with the vacuum along +z."}, "known_errors": ["This method's transition states missed our check against measurements: r²SCAN+rVV10 put 18 of 19, mostly of small molecules on silicon and metals, lower against the gas than experiments do, and was off by 0.38 eV on average (76% of their mean size, or 3.7 decades in a rate at 250 °C), and rev-vdW-DF2 by 0.30 eV (59%). A second check judged r²SCAN+rVV10's mean errors by pass marks that we fixed beforehand. Its measurements are mostly of small molecules, and its desorptions mostly of weakly bound ones, near 200 K. The 55 free-energy barriers to desorption from metals were 22% off, mostly too high, which passes, but is no better than guessing one value for all (rev-vdW-DF2 was 30% off, mostly too low, and misses). Without Au and Ag r²SCAN+rVV10's error is 32%, which would miss. The 31 on bare oxides and graphite were 18% off, which passes (rev-vdW-DF2 was 29% off, and misses). The 20 prefactors of desorption were 1.5 decades off, mostly too high, which only just passes, but is no better than guessing one value for all. The 16 free-energy barriers to a first reaction on metals were 26% off, mostly too low, which misses (rev-vdW-DF2 was 26% off, mostly too low, and misses). The 14 free-energy barriers to a layer's decomposition on metals were 51% off, mostly too high, which misses, and is no better than guessing one value for all (rev-vdW-DF2 was 50% off, and misses). The worst was four times too high, in a perfect layer that left its fragments no free site, and 3 more layers gave no value. The 10 chances that a precursor reacts at a collision were 4.2 decades off, too high in 8, which misses, and is no better than guessing one value for all (rev-vdW-DF2 was 4.0 decades off, too high in 8, and misses). About half of those references are our estimates from the dose that saturates a face, whereas the calculation is for its best site. The 12 chances that H₂ or CH₄ reacts at a collision with a metal were 1.6 decades off, too high in 12, which passes (rev-vdW-DF2 was 1.0 decades off, too high in 10, and passes). The 43 full layers' densities were 27% off, which misses. On metals the outcome was right for 42 of 43 molecules that react on heating, and 18 of 27 that leave whole, which misses. Another 5 of its slowest cases hadn't ended. No rate was checked for a precursor of Mo, Ru or Hf, on a native oxide, or for any precursor on a layer.", "Outside the rates, energies are electronic ones, extrapolated to no smearing, with no zero-point, thermal or entropy terms and no spin–orbit coupling. They hold for this slab and coverage, and the slab's size wasn't varied for this case.", "The layer is one small, perfect patch, and its neighbours' rearranging adds noise to every energy. A molecule beside a gap, a step or an earlier loss may go much sooner. One that has made further bonds to the face or to its neighbours, which this layer leaves out, may go much later.", "These are calculated steps on ideal slabs, and no forecast of whether or where a film grows, even where the methods agree. A rule that we built on such steps called 22 of 50 published cases of selective deposition rightly (44%), where always saying “no selectivity” gets 25."], "doubts": ["This is one patch of 1.2 nm² of one glass, whose sites differ from each other and from other patches'.", "Some of these results are doubtful; see the notes after them."], "binding": {"value": {"quantity": "adsorption energy, which is negative where it binds. With its sign turned it's the barrier to desorption, if none lies in the way of adsorption", "eV": {"r²SCAN+rVV10": -0.82, "HSE06-D3(BJ)": -0.71, "optB88-vdW": -0.84, "rev-vdW-DF2": -0.75, "ωB97M-V": -0.81}, "agreement": "The slab's 5 methods with dispersion agree on the sign, and span 0.13 eV, or 16% of r²SCAN+rVV10's value."}, "held_by": "1 bond between its O and the face's Hf and 2 hydrogen bonds between its H and the face's O", "shortest_distances_Å": {"its O to the face's Hf": 2.31, "its H to the face's O": 1.83}, "states": {"the surface alone": {"bonded_neighbours_Å": {"Hf71": "O152 2.01, O78 2.04, O70 2.12, O61 2.13, O56 2.16, O67 2.19", "O91": "H92 0.96, Hf81 2.07, Hf55 2.21"}, "bader_charges_e": {"Hf71": 2.72, "O91": -1.29}, "gap_eV": {"r²SCAN+rVV10": 4.32, "HSE06-D3(BJ)": 5.43}, "band_edges_from_the_vacuum_eV": {"r²SCAN+rVV10": {"highest_filled": -5.35, "lowest_empty": -1.03}, "HSE06-D3(BJ)": {"highest_filled": -6.07, "lowest_empty": -0.63}}, "dipole_e_Å": 0.69}, "the free molecule": {"bonded_neighbours_Å": {"O160": "H161 0.96, H162 0.96", "H162": "O160 0.96"}, "bader_charges_e": {"O160": -1.13, "H162": 0.57}, "homo_lumo_gap_eV": {"r²SCAN+rVV10": 7.22, "HSE06-D3(BJ)": 7.97}}, "the bound molecule": {"bonded_neighbours_Å": {"Hf71": "O152 1.99, O78 2.08, O56 2.15, O70 2.18, O61 2.21, O67 2.27, O160 2.31", "O91": "H92 0.96, Hf81 2.13, Hf55 2.30", "O160": "H161 0.97, H162 0.98, Hf71 2.31", "H162": "O160 0.98"}, "bader_charges_e": {"Hf71": 2.75, "O91": -1.3, "O160": -1.24, "H162": 0.63, "sum over the atoms from the gas": 0.01}, "gap_eV": {"r²SCAN+rVV10": 4.29, "HSE06-D3(BJ)": 5.42}, "dipole_e_Å": 0.64}}, "vibrations": {"method": "r²SCAN+rVV10, harmonic, with imaginary wavenumbers written as negative", "moving_atoms": "H3O3", "zero_point_energy_less_the_reactants_eV": 0.12, "wavenumbers_per_cm": [3832, 3614, 3432, 1665, 836, 751, 638, 616, 576, 490, 396, 375, 334, 310, 306, 256, 195, 184]}, "positions_Å": "Hf55 4.06 4.60 16.96; O56 6.76 6.84 13.45; O61 8.24 4.68 14.84; O67 7.94 8.74 14.87; O70 5.81 5.24 16.03; Hf71 7.41 6.62 15.50; O78 9.47 6.82 15.46; Hf81 1.93 6.78 15.30; O91 3.27 6.75 16.95; H92 3.18 7.21 17.79; O152 7.69 6.79 17.46; O160 5.53 7.93 15.82; H161 5.03 8.17 15.01; H162 4.84 7.47 16.34"}, "reactions": [{"sort": "the group's replacement by the co-reactant", "equation": "C₃H₇O* + H₂O → iPrOH + OH*", "reacting_bonds": {"where_the_path's_search_began": "at a Hf atom bonded to seven O, for the second molecule that was tried", "bonds_to_form": ["H161–O130", "O160–Hf77"], "bonds_to_break": ["O160–H161"], "bonds_free_to_break_or_stay": ["O130–Hf55", "O130–Hf77"]}, "outcome": "Two saddles were found on the path.", "doubts": ["Some of these results are doubtful; see the notes after them."], "values": [{"quantity": "barrier, from the bound molecule to the highest saddle", "eV": {"r²SCAN+rVV10": 0.78, "HSE06-D3(BJ)": 0.83, "optB88-vdW": 0.87, "rev-vdW-DF2": 0.85, "ωB97M-V": 0.79}, "agreement": "The slab's 5 methods with dispersion span 0.09 eV, or 12% of r²SCAN+rVV10's value."}, {"quantity": "energy of the highest saddle, from the reactants apart", "eV": {"r²SCAN+rVV10": -0.04, "HSE06-D3(BJ)": 0.11, "optB88-vdW": 0.02, "rev-vdW-DF2": 0.1, "ωB97M-V": -0.02}, "agreement": "The slab's 5 methods with dispersion disagree on the sign, and span 0.15 eV, about a value near zero."}, {"quantity": "reaction energy with the by-product in the gas, from the reactants apart", "eV": {"r²SCAN+rVV10": 0.09, "HSE06-D3(BJ)": 0.15, "optB88-vdW": 0.22, "rev-vdW-DF2": 0.06, "ωB97M-V": 0.22}, "agreement": "The slab's 5 methods with dispersion agree on the sign, and span 0.16 eV, about a value near zero."}], "notes": ["Where two minima follow each other on the path, the saddle between them wasn't located. They can differ in conformation or in bonding."], "states": [{"state": "the path's start", "is": "a minimum", "energy_eV": -0.49, "lengths_Å": {"H161–O130": 4.62, "O160–Hf77": 5.3, "O160–H161": 0.97, "O130–Hf55": 2.16, "O130–Hf77": 2.2}, "other_bonds_since_the_reactants": "Hf72–O160 formed"}, {"state": "saddle 1", "is": "a saddle", "energy_eV": -0.04, "lengths_Å": {"H161–O130": 3.6, "O160–Hf77": 3.35, "O160–H161": 0.96, "O130–Hf55": 2.17, "O130–Hf77": 2.28}, "angles_deg": {"O160–H161–O130": 90, "Hf55–O130–H161": 156, "Hf77–O130–H161": 71, "H161–O160–Hf77": 95, "O130–Hf77–O160": 80}, "imaginary_wavenumber_per_cm": 49, "bonded_neighbours_Å": {"Hf55": "O97 1.98, O70 2.08, O79 2.13, O130 2.17, O91 2.23, O119 2.25, O51 2.34", "Hf77": "O51 2.07, O65 2.10, O76 2.10, O74 2.16, O53 2.19, O79 2.24, O130 2.28", "O130": "C128 1.44, Hf55 2.17, Hf77 2.28", "O160": "H162 0.96, H161 0.96", "H161": "O160 0.96"}, "bader_charges_e": {"Hf55": 2.73, "Hf77": 2.7, "O130": -1.25, "O160": -1.2, "H161": 0.59}, "gap_eV": {"r²SCAN+rVV10": 4.2, "HSE06-D3(BJ)": 5.22}, "dipole_e_Å": 0.78}, {"state": "intermediate 1", "is": "a minimum", "energy_eV": -0.23, "lengths_Å": {"H161–O130": 3.2, "O160–Hf77": 2.53, "O160–H161": 0.97, "O130–Hf55": 2.15, "O130–Hf77": 2.3}, "other_bonds_since_the_reactants": "Hf60–O160 formed"}, {"state": "intermediate 2", "is": "a minimum", "energy_eV": -0.18, "lengths_Å": {"H161–O130": 3.11, "O160–Hf77": 2.4, "O160–H161": 0.97, "O130–Hf55": 2.11, "O130–Hf77": 2.4}}, {"state": "saddle 2", "is": "a saddle", "energy_eV": -0.06, "lengths_Å": {"H161–O130": 1.95, "O160–Hf77": 2.41, "O160–H161": 0.98, "O130–Hf55": 2.11, "O130–Hf77": 2.65}, "angles_deg": {"O160–H161–O130": 133, "Hf55–O130–H161": 151, "Hf77–O130–H161": 67, "H161–O160–Hf77": 91, "O130–Hf77–O160": 65}, "imaginary_wavenumber_per_cm": 130, "bonded_neighbours_Å": {"Hf55": "O97 1.97, O130 2.11, O70 2.11, O79 2.15, O91 2.26, O119 2.26, O51 2.28", "Hf77": "8 O at 2.06 to 2.65", "O130": "C128 1.44, Hf55 2.11, Hf77 2.65", "O160": "H162 0.97, H161 0.98, Hf77 2.41", "H161": "O160 0.98"}, "bader_charges_e": {"Hf55": 2.74, "Hf77": 2.71, "O130": -1.24, "O160": -1.2, "H161": 0.61}, "gap_eV": {"r²SCAN+rVV10": 4.27, "HSE06-D3(BJ)": 5.38}, "dipole_e_Å": 0.68}, {"state": "the path's end", "is": "a minimum", "lengths_Å": {"H161–O130": 1.39, "O160–Hf77": 2.26, "O160–H161": 1.08, "O130–Hf55": 2.12, "O130–Hf77": 3.22}, "bonded_neighbours_Å": {"Hf55": "O97 1.97, O130 2.12, O70 2.14, O79 2.19, O51 2.25, O119 2.25, O91 2.26", "Hf77": "O51 2.05, O65 2.09, O76 2.11, O53 2.17, O74 2.17, O79 2.19, O160 2.26", "O130": "C128 1.42, Hf55 2.12", "O160": "H162 0.96, H161 1.08, Hf77 2.26", "H161": "O160 1.08"}, "bader_charges_e": {"Hf55": 2.75, "Hf77": 2.71, "O130": -1.24, "O160": -1.24, "H161": 0.63}, "gap_eV": {"r²SCAN+rVV10": 4.3, "HSE06-D3(BJ)": 5.42}, "dipole_e_Å": 0.57}, {"state": "the surface after the step", "is": "a minimum", "lengths_Å": {"O160–Hf77": 2.18}, "bonded_neighbours_Å": {"Hf55": "O97 1.96, O70 2.05, O79 2.08, O160 2.15, O91 2.18, O119 2.20", "Hf77": "O51 2.06, O65 2.07, O76 2.12, O74 2.13, O53 2.15, O160 2.18, O79 2.33", "O160": "H162 0.96, Hf55 2.15, Hf77 2.18"}, "bader_charges_e": {"Hf55": 2.73, "Hf77": 2.69, "O160": -1.29}, "gap_eV": {"r²SCAN+rVV10": 4.41, "HSE06-D3(BJ)": 5.38}, "band_edges_from_the_vacuum_eV": {"r²SCAN+rVV10": {"highest_filled": -5.38, "lowest_empty": -0.97}, "HSE06-D3(BJ)": {"highest_filled": -6.08, "lowest_empty": -0.71}}, "dipole_e_Å": 0.74, "other_bonds_since_the_reactants": "Hf55–O160 formed, and O51–Hf55 parted"}, {"state": "the leaving gas", "is": "a molecule of C₃H₈O", "lengths_Å": {"H161–O130": 0.96}, "bonded_neighbours_Å": {"O130": "H161 0.96, C128 1.43", "H161": "O130 0.96"}, "bader_charges_e": {"O130": -1.11, "H161": 0.55}, "homo_lumo_gap_eV": {"r²SCAN+rVV10": 6.3, "HSE06-D3(BJ)": 6.89}}], "positions_Å": {"saddle 1": "O51 3.82 2.85 15.54; O53 -0.07 3.16 14.17; Hf55 4.14 4.70 16.93; O65 2.09 3.85 13.20; O70 5.78 5.47 15.89; O74 1.59 1.22 15.06; O76 0.73 5.05 15.79; Hf77 1.84 3.36 15.22; O79 3.19 5.14 15.07; O91 2.94 6.57 17.09; O97 4.59 5.41 18.72; O119 5.33 2.93 17.62; C127 2.29 3.60 19.86; C128 1.63 4.16 18.60; C129 0.16 3.82 18.65; O130 2.31 3.66 17.43; H131 2.04 2.55 19.97; H132 3.37 3.71 19.81; H133 1.93 4.14 20.74; H134 1.72 5.25 18.60; H135 0.02 2.74 18.77; H136 -0.30 4.30 19.52; H137 -0.35 4.20 17.76; O160 -0.80 1.80 16.57; H161 -0.27 1.18 17.09; H162 -0.91 2.58 17.12", "the surface after the step": "O51 3.85 2.78 14.87; O53 -0.06 3.15 14.17; Hf55 4.17 4.93 16.96; O65 2.08 4.01 13.15; O70 5.78 5.59 15.88; O74 1.52 1.23 15.07; O76 0.76 4.99 15.80; Hf77 1.88 3.34 15.09; O79 3.24 5.23 15.13; O91 2.77 6.58 17.19; O97 4.58 5.50 18.79; O119 5.34 3.10 17.32; O160 2.58 3.49 17.15; H162 1.88 3.78 17.75"}, "notes_on_the_results": {"doubts": ["Its top has no imaginary vibration among the atoms that were moved, so it's very flat, or needs more of the face to move.", "By the path's end, O130–H161 parted too. The energies include that.", "The path's end isn't the equation's product, since O160–H161 formed, and H161–O130 parted again as it relaxed."]}}], "rates": {"about": "Rates are by transition-state theory, from each named method's energies on r²SCAN+rVV10's structures, with a value for each temperature. The spread is the range of the methods' logarithms. rev-vdW-DF2 and optB88-vdW are close kin, so their agreement shows little. Gases are ideal, with their translation, rigid rotation, symmetry number and spin. Calculated vibrations are r²SCAN+rVV10's harmonic ones, of the whole molecule and of the surface's light atoms that it engages. A small imaginary one counts as real, and any under 50 cm⁻¹ is raised to that. Every site is taken to cover 0.2 nm², to match the calculated one, to ignore its neighbours and to trap each molecule that strikes it while it's empty. Desorption follows from that by detailed balance. “At once” marks a constant over kT/h, about 10¹³ s⁻¹, where this theory fails and no spread is given. A reaction's rate is how fast an unreacted site is converted for good, if that were its only reaction. A layer's group that leaves as a molecule counts as lost only once it's in the gas. The rate includes the wait for a molecule, so it can't exceed the collisions, and methods that all reach that limit may still differ on the barrier. Tunnelling, other conformers and a weakly bound molecule's free gliding are left out, so the spread isn't the whole error. These are single steps on an ideal face, and not rates of growth. Where a top has no imaginary vibration, its softest one is taken as the reaction's.", "celsius": [150, 250, 350, 450], "gas_pressure_Pa": 10, "log10_collisions_with_a_site_per_second": [4.8, 4.7, 4.7, 4.7], "the_whole_molecule": {"vibrations": "calculated", "entropy_of_adsorption_J_per_mol_K_at_250_C_and_1_bar": -155, "desorption": {"log10_prefactor_per_second_at_250_C": 16.6, "arrhenius_activation_energy_eV_at_250_C": {"r²SCAN+rVV10": 0.71, "rev-vdW-DF2": 0.64, "optB88-vdW": 0.73, "HSE06-D3(BJ)": 0.6, "ωB97M-V": 0.7}, "log10_rate_constant_per_second": {"r²SCAN+rVV10": [8.1, 9.8, 10.9, 11.6], "rev-vdW-DF2": [9.0, 10.5, 11.5, 12.1], "optB88-vdW": [7.9, 9.6, 10.7, 11.5], "HSE06-D3(BJ)": [9.4, 10.8, 11.7, 12.4], "ωB97M-V": [8.3, 9.9, 11.0, 11.7], "spread": [1.5, 1.2, 1.0, 0.9]}}, "log10_share_of_sites_taken_if_it_did_not_react": {"r²SCAN+rVV10": [-3.3, -5.0, -6.2, -7.0], "rev-vdW-DF2": [-4.2, -5.7, -6.8, -7.5], "optB88-vdW": [-3.1, -4.9, -6.0, -6.8], "HSE06-D3(BJ)": [-4.7, -6.1, -7.0, -7.7], "ωB97M-V": [-3.5, -5.2, -6.3, -7.1], "spread": [1.6, 1.2, 1.0, 0.9]}}, "reactions": [{"equation": "C₃H₇O* + H₂O → iPrOH + OH*", "vibrations": "calculated", "over_its_transition_state_from_the_bound_molecule": {"log10_prefactor_per_second_at_250_C": 13.2, "arrhenius_activation_energy_eV_at_250_C": {"r²SCAN+rVV10": 0.79, "rev-vdW-DF2": 0.86, "optB88-vdW": 0.88, "HSE06-D3(BJ)": 0.84, "ωB97M-V": 0.8}, "log10_rate_constant_per_second": {"r²SCAN+rVV10": [3.8, 5.6, 6.8, 7.7], "rev-vdW-DF2": [2.9, 4.9, 6.2, 7.2], "optB88-vdW": [2.8, 4.8, 6.1, 7.1], "HSE06-D3(BJ)": [3.2, 5.1, 6.4, 7.4], "ωB97M-V": [3.7, 5.5, 6.7, 7.6], "spread": [1.0, 0.8, 0.7, 0.6]}}, "log10_chance_that_a_colliding_molecule_reacts_before_it_leaves": {"r²SCAN+rVV10": [-4.3, -4.2, -4.0, -3.9], "rev-vdW-DF2": [-6.1, -5.6, -5.2, -4.9], "optB88-vdW": [-5.1, -4.8, -4.6, -4.4], "HSE06-D3(BJ)": [-6.2, -5.7, -5.3, -5.0], "ωB97M-V": [-4.6, -4.4, -4.2, -4.1], "spread": [1.9, 1.5, 1.3, 1.1]}, "log10_rate_per_site_per_second": {"r²SCAN+rVV10": [0.5, 0.6, 0.7, 0.7], "rev-vdW-DF2": [-1.3, -0.9, -0.5, -0.3], "optB88-vdW": [-0.4, -0.1, 0.1, 0.3], "HSE06-D3(BJ)": [-1.4, -1.0, -0.6, -0.4], "ωB97M-V": [0.2, 0.3, 0.5, 0.6], "spread": [1.9, 1.6, 1.3, 1.1]}}]}, "notes_on_the_results": {"doubts": ["The layer is crowded, in that its weakest molecule gains 0.6 eV less than a lone one in r²SCAN+rVV10. Any one molecule's loss can relieve that, so a fast loss may only thin the layer."]}, "run_times": ["r²SCAN+rVV10 relaxation, with the learned potential PET-MAD choosing the steps, 5 runs (150 to 162 atoms): 69 to 679 s each on 16 vCPUs (AMD EPYC, Intel Xeon).", "r²SCAN+rVV10 single point, with a search for lower electronic states, 11 runs (150 to 162 atoms): 140 to 453 s each on 16 vCPUs (AMD EPYC, Intel Xeon).", "r²SCAN+rVV10 relaxation of a molecule in the DFT code, with the learned potential PET-MAD choosing the steps, 2 runs (3 to 12 atoms): 14 to 20 s each on 8 vCPUs (AMD EPYC).", "r²SCAN+rVV10 single point of a molecule in the DFT code, with a search for lower electronic states, 2 runs (3 to 12 atoms): 15 to 24 s each on 8 vCPUs (AMD EPYC).", "search for the step's paths with the learned potential PET-MAD and D3(BJ) (162 atoms): 9,596 s on 32 vCPUs (Intel Xeon).", "r²SCAN+rVV10 search for saddles and their ends in the DFT code, with the learned potential PET-MAD choosing the steps (162 atoms): 3,271 s on 16 vCPUs (Intel Xeon).", "anneals by molecular dynamics, and relaxations with a learned potential, and not DFT (150 atoms): 19 s on one shared H100.", "rev-vdW-DF2 single point of a molecule in the DFT code, with a search for lower electronic states, 2 runs (3 to 12 atoms): 9 to 19 s each on 8 vCPUs (AMD EPYC).", "optB88-vdW single point of a molecule in the DFT code, with a search for lower electronic states, 2 runs (3 to 12 atoms): 16 to 20 s each on 8 vCPUs (AMD EPYC).", "HSE06-D3(BJ) single point of a molecule in the DFT code, with a search for lower electronic states, 2 runs (3 to 12 atoms): 10 to 23 s each on 8 vCPUs (AMD EPYC).", "ωB97M-V single point of a molecule in the DFT code, with a search for lower electronic states, 2 runs (3 to 12 atoms): 44 to 52 s each on 8 vCPUs (AMD EPYC).", "rev-vdW-DF2 single point, with a search for lower electronic states (159 atoms): 96 s on 16 vCPUs (Intel Xeon).", "optB88-vdW single point, with a search for lower electronic states (159 atoms): 91 s on 16 vCPUs (AMD EPYC).", "HSE06-D3(BJ) single point, with a search for lower electronic states (159 atoms): 997 s on 16 vCPUs (Intel Xeon).", "ωB97M-V single point, with a search for lower electronic states (159 atoms): 1,379 s on 16 vCPUs (AMD EPYC).", "rev-vdW-DF2 single points on 5 structures in the DFT code, with a search for lower electronic states (162 atoms): 964 s on 16 vCPUs (Intel Xeon).", "optB88-vdW single points on 5 structures in the DFT code, with a search for lower electronic states (162 atoms): 554 s on 16 vCPUs (Intel Xeon).", "HSE06-D3(BJ) single points on 5 structures in the DFT code, with a search for lower electronic states (162 atoms): 6,860 s on 16 vCPUs (Intel Xeon).", "ωB97M-V single points on 5 structures in the DFT code, with a search for lower electronic states (162 atoms): 25,410 s on 16 vCPUs (Intel Xeon).", "r²SCAN+rVV10 force constants by finite differences in the DFT code, 5 runs (150 to 162 atoms): 470 to 3,619 s each on 16 vCPUs (AMD EPYC, Intel Xeon).", "r²SCAN+rVV10 force constants by finite differences in the DFT code, 2 runs (3 to 12 atoms): 57 to 272 s each on 8 vCPUs (AMD EPYC)."]}